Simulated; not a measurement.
{"series": "Ions by the loss of OH from Mo(OH)X2, in the gas", "what_changes": "the ligand X", "about": "These values are gathered from the members' own records, and the series may have further members that aren't given here. A pair of members is compared in the methods that have both. The methods disagree on it if two put it in opposite orders, each by more than any stated margin, and it's otherwise too close to tell if one is within that margin. Signs are counted likewise. A percentage is null where the mean size is within the margin. Agreement between methods doesn't show that they're right.", "quantities": [{"quantity": "the threshold at 0 K of dissociative attachment, with the electron on what is lost, in eV", "methods_and_checks": ["A threshold is the least energy that an electron has to bring for the parts at rest, with no barrier or resonance calculated, and a negative one means that the step gives out energy. Single points in PySCF, in a triple-zeta basis with diffuse functions (quadruple zeta for CCSD(T)), on ωB97X-D3(BJ) structures, with a shared spin–orbit shift and, unless the value is vertical, zero-point energy. A member may never have been made. Each ion has the lowest form that any start reached. Other isomers weren't searched for, and may lie lower. Thresholds of attachment aren't checked against measurements."], "members": [{"member": "e⁻ + MoCp2(OH) → MoCp2 + OH⁻ (X = Cp)", "ωB97M-V": 1.43, "PBE0-D3(BJ)": 1.44, "r²SCAN-D4": 1.57, "B2GP-PLYP-D3(BJ)": 1.49}, {"member": "e⁻ + MoF2(OH) → MoF2 + OH⁻ (X = F)", "ωB97M-V": 2.72, "PBE0-D3(BJ)": 2.77, "r²SCAN-D4": 2.79, "B2GP-PLYP-D3(BJ)": 2.72, "CCSD(T)": 2.67}, {"member": "e⁻ + MoCl2(OH) → MoCl2 + OH⁻ (X = Cl)", "ωB97M-V": 2.55, "PBE0-D3(BJ)": 2.61, "r²SCAN-D4": 2.66, "B2GP-PLYP-D3(BJ)": 2.58, "CCSD(T)": 2.52}], "agreement": {"margin": 0.05, "all methods": {"on_each_member's_sign": {"agree": 3, "disagree": 0}, "on_each_pair's_order": {"agree": 3, "disagree": 0}}, "PBE0-D3(BJ) against ωB97M-V": {"on_each_member's_sign": {"agree": 3, "disagree": 0}, "on_each_pair's_order": {"agree": 3, "disagree": 0}, "mean_difference": 0.04, "mean_absolute_difference_as_percent_of_the_mean_size": 1.8, "mean_absolute_difference_in_changes_between_members_as_percent_of_their_mean_size": 3.9}, "r²SCAN-D4 against ωB97M-V": {"on_each_member's_sign": {"agree": 3, "disagree": 0}, "on_each_pair's_order": {"agree": 3, "disagree": 0}, "mean_difference": 0.107, "mean_absolute_difference_as_percent_of_the_mean_size": 4.8, "mean_absolute_difference_in_changes_between_members_as_percent_of_their_mean_size": 5.4}, "B2GP-PLYP-D3(BJ) against ωB97M-V": {"on_each_member's_sign": {"agree": 3, "disagree": 0}, "on_each_pair's_order": {"agree": 3, "disagree": 0}, "mean_difference": 0.03, "mean_absolute_difference_as_percent_of_the_mean_size": 1.3, "mean_absolute_difference_in_changes_between_members_as_percent_of_their_mean_size": 4.7}, "CCSD(T) against ωB97M-V": {"on_each_member's_sign": {"agree": 2, "disagree": 0}, "on_each_pair's_order": {"agree": 1, "disagree": 0}, "mean_difference": -0.04, "mean_absolute_difference_as_percent_of_the_mean_size": 1.5, "mean_absolute_difference_in_changes_between_members_as_percent_of_their_mean_size": 11.8}}}, {"quantity": "the threshold at 0 K of dissociative ionisation, in eV", "methods_and_checks": ["A threshold is the least energy that an electron has to bring for the parts at rest, with no barrier or resonance calculated, and a negative one means that the step gives out energy. Single points in PySCF, in a triple-zeta basis with diffuse functions (quadruple zeta for CCSD(T)), on ωB97X-D3(BJ) structures, with a shared spin–orbit shift and, unless the value is vertical, zero-point energy. A member may never have been made. Each ion has the lowest form that any start reached. Other isomers weren't searched for, and may lie lower. The check that follows covers only the members that are marked as within it. On 16 measured thresholds of dissociative ionisation (of halomethanes, three hydrides and three carbonyls), ωB97M-V is off by a mean of 0.25 eV (2.1%), which passes the limit of 3% that was set beforehand, as do its trends."], "members": [{"member": "e⁻ + MoCp2(OH) → MoCp2⁺ + OH + 2 e⁻ (X = Cp)", "ωB97M-V": 8.99, "PBE0-D3(BJ)": 8.82, "r²SCAN-D4": 9.02, "B2GP-PLYP-D3(BJ)": 9.13}, {"member": "e⁻ + MoF2(OH) → MoF2⁺ + OH + 2 e⁻ (X = F)", "ωB97M-V": 13.09, "PBE0-D3(BJ)": 13.12, "r²SCAN-D4": 13.29, "B2GP-PLYP-D3(BJ)": 13.21, "CCSD(T)": 13.29}, {"member": "e⁻ + MoCl2(OH) → MoCl2⁺ + OH + 2 e⁻ (X = Cl)", "ωB97M-V": 12.94, "PBE0-D3(BJ)": 12.82, "r²SCAN-D4": 12.79, "B2GP-PLYP-D3(BJ)": 12.87, "CCSD(T)": 12.92}], "agreement": {"margin": 0.05, "all methods": {"on_each_member's_sign": {"agree": 3, "disagree": 0}, "on_each_pair's_order": {"agree": 3, "disagree": 0}}, "PBE0-D3(BJ) against ωB97M-V": {"on_each_member's_sign": {"agree": 3, "disagree": 0}, "on_each_pair's_order": {"agree": 3, "disagree": 0}, "mean_difference": -0.0867, "mean_absolute_difference_as_percent_of_the_mean_size": 0.9, "mean_absolute_difference_in_changes_between_members_as_percent_of_their_mean_size": 4.9}, "r²SCAN-D4 against ωB97M-V": {"on_each_member's_sign": {"agree": 3, "disagree": 0}, "on_each_pair's_order": {"agree": 3, "disagree": 0}, "mean_difference": 0.0267, "mean_absolute_difference_as_percent_of_the_mean_size": 1.1, "mean_absolute_difference_in_changes_between_members_as_percent_of_their_mean_size": 8.5}, "B2GP-PLYP-D3(BJ) against ωB97M-V": {"on_each_member's_sign": {"agree": 3, "disagree": 0}, "on_each_pair's_order": {"agree": 3, "disagree": 0}, "mean_difference": 0.0633, "mean_absolute_difference_as_percent_of_the_mean_size": 0.9, "mean_absolute_difference_in_changes_between_members_as_percent_of_their_mean_size": 5.1}, "CCSD(T) against ωB97M-V": {"on_each_member's_sign": {"agree": 2, "disagree": 0}, "on_each_pair's_order": {"agree": 1, "disagree": 0}, "mean_difference": 0.09, "mean_absolute_difference_as_percent_of_the_mean_size": 0.8, "mean_absolute_difference_in_changes_between_members_as_percent_of_their_mean_size": 146.7}}}, {"quantity": "the threshold at 0 K of dissociative attachment, with the electron on what remains, in eV", "methods_and_checks": ["A threshold is the least energy that an electron has to bring for the parts at rest, with no barrier or resonance calculated, and a negative one means that the step gives out energy. Single points in PySCF, in a triple-zeta basis with diffuse functions (quadruple zeta for CCSD(T)), on ωB97X-D3(BJ) structures, with a shared spin–orbit shift and, unless the value is vertical, zero-point energy. A member may never have been made. Each ion has the lowest form that any start reached. Other isomers weren't searched for, and may lie lower. Thresholds of attachment aren't checked against measurements."], "members": [{"member": "e⁻ + MoCp2(OH) → MoCp2⁻ + OH (X = Cp)", "ωB97M-V": 2.68, "PBE0-D3(BJ)": 2.53, "r²SCAN-D4": 2.68, "B2GP-PLYP-D3(BJ)": 2.47}, {"member": "e⁻ + MoF2(OH) → MoF2⁻ + OH (X = F)", "note": "The quartet of MoF2⁻ lies too close to its sextet to be sure of its spin.", "ωB97M-V": 3.14, "PBE0-D3(BJ)": 2.96, "r²SCAN-D4": 3.06, "B2GP-PLYP-D3(BJ)": 3.09, "CCSD(T)": 3.02}, {"member": "e⁻ + MoCl2(OH) → MoCl2⁻ + OH (X = Cl)", "ωB97M-V": 1.9, "PBE0-D3(BJ)": 1.8, "r²SCAN-D4": 1.93, "B2GP-PLYP-D3(BJ)": 1.95, "CCSD(T)": 1.85}], "agreement": {"margin": 0.05, "all methods": {"on_each_member's_sign": {"agree": 3, "disagree": 0}, "on_each_pair's_order": {"agree": 3, "disagree": 0}}, "PBE0-D3(BJ) against ωB97M-V": {"on_each_member's_sign": {"agree": 3, "disagree": 0}, "on_each_pair's_order": {"agree": 3, "disagree": 0}, "mean_difference": -0.143, "mean_absolute_difference_as_percent_of_the_mean_size": 5.6, "mean_absolute_difference_in_changes_between_members_as_percent_of_their_mean_size": 6.5}, "r²SCAN-D4 against ωB97M-V": {"on_each_member's_sign": {"agree": 3, "disagree": 0}, "on_each_pair's_order": {"agree": 3, "disagree": 0}, "mean_difference": -0.0167, "mean_absolute_difference_as_percent_of_the_mean_size": 1.4, "mean_absolute_difference_in_changes_between_members_as_percent_of_their_mean_size": 8.9}, "B2GP-PLYP-D3(BJ) against ωB97M-V": {"on_each_member's_sign": {"agree": 3, "disagree": 0}, "on_each_pair's_order": {"agree": 3, "disagree": 0}, "mean_difference": -0.07, "mean_absolute_difference_as_percent_of_the_mean_size": 4.0, "mean_absolute_difference_in_changes_between_members_as_percent_of_their_mean_size": 21.0}, "CCSD(T) against ωB97M-V": {"on_each_member's_sign": {"agree": 2, "disagree": 0}, "on_each_pair's_order": {"agree": 1, "disagree": 0}, "mean_difference": -0.085, "mean_absolute_difference_as_percent_of_the_mean_size": 3.4, "mean_absolute_difference_in_changes_between_members_as_percent_of_their_mean_size": 5.6}}}]}